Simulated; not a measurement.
{"formula": "Rb6I5", "space_group": "C2/m", "property": "electric field gradients and quadrupole couplings", "method": {"name": "r²SCAN+rVV10", "program": "dft", "known_error": "In our tests on 74 crystals, none a known magnet or with a U, 83 quadrupole couplings lay typically 10% from the measured ones, but small ones can be far off, and in four salts with nearly degenerate d orbitals Fe's Mössbauer splittings were mostly 1.6 to 3 times too large."}, "notes": ["The gradients are for atoms at rest. Vzz is the tensor's principal value of largest size. A coupling is the size of eQVzz/h, for the isotope's tabulated quadrupole moment Q (Stone, IAEA, INDC(NDS)-0833, 2021). A site's number counts its element's sites in the structure's order.", "Spin–orbit coupling is left out, which can move the gradients at and beside I. In our tests it moved some heavy elements' by next to nothing, and Bi's in Bi₂Se₃ by over half.", "The gradients are those of the magnetic state, whose order, uneven filling of the orbitals or slight distortion can give a site a gradient or an asymmetry that the structure's symmetry forbids. Where it makes a site's atoms differ, the largest is given. An NQR line leaves out the hyperfine field of that order, which would split it.", "The remaining notes are on the crystal's structure and ground state.", "r²SCAN+rVV10 can choose the wrong magnetic order, or give one to a crystal that really has none."], "caution": "The crystal's structure or ground state is in some doubt; see the notes after the results.", "values": {"sites": {"Rb1": {"Vzz_1e21_V_per_m2": 1.48, "asymmetry": 0.12, "isotope": "87Rb", "quadrupole_coupling_size_MHz": 4.79, "highest_NQR_line_MHz": 2.4}, "Rb2": {"Vzz_1e21_V_per_m2": 1.46, "asymmetry": 0.09, "isotope": "87Rb", "quadrupole_coupling_size_MHz": 4.72, "highest_NQR_line_MHz": 2.36}, "I1": {"Vzz_1e21_V_per_m2": -1.21, "asymmetry": 0.44, "Vzz_axis": "along b", "isotope": "127I", "quadrupole_coupling_size_MHz": 20.1, "highest_NQR_line_MHz": 5.83}, "I2": {"Vzz_1e21_V_per_m2": -0.7, "asymmetry": 0.21, "Vzz_axis": "along a", "isotope": "127I", "quadrupole_coupling_size_MHz": 11.7, "highest_NQR_line_MHz": 3.48}, "I3": {"Vzz_1e21_V_per_m2": -0.77, "asymmetry": 0.1, "Vzz_axis": "at 52° to its shortest bond (to Rb)", "isotope": "127I", "quadrupole_coupling_size_MHz": 12.8, "highest_NQR_line_MHz": 3.84}}}, "structure": {"cell": {"a": 8.93, "b": 15.453, "c": 8.928, "beta": 109.55}, "sites": [["Rb", "4i", 0.2552, 0, 0.7495], ["Rb", "8j", 0.2452, 0.3364, 0.7457], ["I", "2a", 0, 0, 0], ["I", "4g", 0, 0.33, 0], ["I", "4h", 0, 0.1659, 0.5]], "relaxed_in": "r²SCAN+rVV10", "starting_structure": "a calculated one from the Alexandria database"}, "ground_state": {"method": "r²SCAN+rVV10", "program": "dft", "energy_above_hull_meV_per_atom": 31, "magnetic_order": "ferromagnetic", "kind_of_order_is_decided_in_this_method": false}, "notes_on_the_results": {"notes": ["By Löwdin's projections, I1's p orbital along the axis of Vzz holds 1.92 electrons, and the two across it 1.92 each on average; I2's p orbital along the axis of Vzz holds 1.92 electrons, and the two across it 1.92 each on average; I3's p orbital along the axis of Vzz holds 1.92 electrons, and the two across it 1.92 each on average. These counts move charge from anions to cations, so they compare only between sites with like neighbours, and to about 0.03 electron. In our tests an imbalance of under 0.2 electron followed the gradient poorly.", "The remaining notes are on the crystal's structure and ground state.", "The magnetic order is undecided, since a rougher run with opposed spins, which are slight within the atomic spheres, ended near or below parallel spins and wasn't followed up.", "In r²SCAN+rVV10, a gap as narrow as this crystal's is often half the real one, or less."]}, "run_times": {"this_property": ["r²SCAN+rVV10 single point with electric field gradients (11 atoms, 84 k-points, spin-polarised): 95 s on 16 vCPUs (Intel Xeon).", "r²SCAN+rVV10 single point (11 atoms, 84 k-points, spin-polarised): 67 s on 16 vCPUs (Intel Xeon).", "Together these used 43 vCPU-minutes."]}}